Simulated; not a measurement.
{"formula": "Pt5GaP", "space_group": "P4/mmm", "property": "electron–phonon coupling and superconductivity", "method": {"name": "An attempt at harmonic phonons and their coupling to the electrons by linear response in PBEsol, with spin–orbit coupling", "program": "dft", "known_error": "In our tests on 11 heavy superconductors it gave 0.4 to 3.4 times the measured transition temperatures, and typically 0.8 times."}, "notes": ["The second relaxation has no spin–orbit coupling.", "It's in PBEsol since we don't run r²SCAN's linear response with spin–orbit coupling."], "structure": {"cell": {"a": 3.913, "c": 6.888}, "sites": [["Pt", "1a", 0, 0, 0], ["Pt", "4i", 0, 0.5, 0.2903], ["Ga", "1c", 0.5, 0.5, 0], ["P", "1b", 0, 0, 0.5]], "relaxed_in": "r²SCAN", "starting_structure": "a calculated one from the Materials Project"}, "values": {"electron_phonon_coupling_lambda": null, "superconducting_temperature_K": null}, "ground_state": {"method": "r²SCAN", "program": "dft", "energy_above_hull_meV_per_atom": 0, "magnetic_order": "none"}, "notes_on_the_results": {"notes": ["No value is given. In PBEsol it has an imaginary harmonic phonon, of 2.8i meV at q = (0.33, 0.33, 0.5) in the reciprocal axes of the cell that is given. The crystal may distort, or be held by its atoms' own motion, or the functional may be wrong. A mode this small can also come from too few k-points. In that phonon, Pt has 96% of the atoms' mean square displacement. That displacement is 68% in the plane of a and b and 32% along c. Of the mean square motion between Pt and its nearest neighbours (Pt, Ga and P), 14% is along the bonds and the rest across them. For the linear response, the crystal was first relaxed again in PBEsol, where its volume is 1.3% smaller."]}, "run_times": {"this_property": ["PBEsol single point, 2 runs (7 atoms): 5 s (96 k-points) and 8 s (810 k-points) on 4 vCPUs (AMD EPYC).", "PBEsol relaxation (7 atoms, 384 k-points, 5 steps): 9 s on 4 vCPUs (AMD EPYC).", "PBEsol+SOC DFPT electron–phonon coupling with its ground state, Boltzmann resistivity and Eliashberg equations, stopped early after an imaginary phonon (7 atoms, 486 k-points, 18-point q-mesh): 8.7 min on 60 vCPUs (Intel Xeon).", "Together these used 8.7 vCPU-hours."]}}